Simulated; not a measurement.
{"formula": "HfZrSnN", "space_group": "P-6m2", "property": "Bader charges", "method": {"name": "r²SCAN, with Bader's analysis of the density", "program": "our DFT code", "known_error": "In our tests on over 100 crystals, our DFT code's and VASP's mean charges of an element differed by 0.01 e in the median, and by about 0.3 e at most, in perchlorates, where our DFT code's match a calculation with all the electrons."}, "notes": ["A Bader charge is not an oxidation state: in a salt it's usually smaller, and in an alloy it also counts how the atoms share the space.", "Our own script averages the atoms' charges, and gives any maximum of the density on a bond between two like atoms of a non-metal or metalloid to those atoms.", "Electrons between the atoms, as in an electride, count as an atom's unless the density has a maximum there.", "The values leave out spin–orbit coupling."], "structure": {"cell": {"a": 3.281, "c": 14.555}, "sites": [["Hf", "2g", 0, 0, 0.3374], ["Zr", "2h", "1/3", "2/3", 0.1657], ["Sn", "1a", 0, 0, 0], ["Sn", "1d", "1/3", "2/3", 0.5], ["N", "2i", "2/3", "1/3", 0.2562]], "relaxed_in": "r²SCAN", "starting_structure": "a calculated one from the Open Quantum Materials Database"}, "values": {"mean_charges_e": {"Hf": 1.59, "Zr": 1.42, "Sn": -1.01, "N": -1.99}, "mean_basin_volumes_Å3": {"Hf": 14.0, "Zr": 14.8, "Sn": 26.7, "N": 12.4}}, "ground_state": {"method": "r²SCAN", "program": "our DFT code", "energy_above_hull_meV_per_atom": 97, "magnetic_order": "none"}, "run_times": {"this_property": ["Our DFT code, r²SCAN single point with Bader charges (8 atoms, 900 k-points): 32 s on 4 vCPUs (AMD EPYC)."]}}